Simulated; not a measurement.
{"formula": "FrCuThTe3", "space_group": "Cmcm", "property": "electric field gradients and quadrupole couplings", "method": {"name": "r²SCAN+rVV10", "program": "dft", "known_error": "In our tests on 74 crystals, 83 quadrupole couplings of various elements lay typically 10% from the measured ones, and within 25% four times in five, though small ones can be far off."}, "notes": ["The gradients are for atoms at rest. Vzz is the tensor's principal value of largest size. A coupling is the size of eQVzz/h, for the isotope's tabulated quadrupole moment Q (Stone, IAEA, INDC(NDS)-0833, 2021). A site's number counts its element's sites in the structure's order.", "Spin–orbit coupling is left out, which can move the gradients at and beside Th and Te. In our tests it moved some heavy elements' by next to nothing, and Bi's in Bi₂Se₃ by over half.", "We haven't compared a gradient at Fr and Th with measurement, so the known error doesn't cover it.", "The remaining notes are on the crystal's structure and ground state.", "Nearly all the compounds of Fr from which the hull is built are copies of like elements' compounds, so a missing competing phase is likelier than usual.", "r²SCAN+rVV10 puts Cu's and Ag's filled d levels too high, so such a compound's gap is typically 0.6 to 1.1 eV too narrow, and can close.", "With spin–orbit coupling a gap in r²SCAN+rVV10 is usually too narrow, so it needn't be nearer the real one than the gap without."], "caution": "Some of these results are doubtful; see the notes after them.", "structure": {"cell": {"a": 4.435, "b": 17.124, "c": 11.636}, "sites": [["Fr", "4c", 0, 0.2585, 0.25], ["Cu", "4c", 0, 0.5318, 0.25], ["Th", "4a", 0, 0, 0], ["Te", "4c", 0, 0.9414, 0.25], ["Te", "8f", 0, 0.379, 0.565]], "relaxed_in": "r²SCAN+rVV10", "starting_structure": "a guess, made by putting other elements into another crystal's structure, with its cell estimated from like compounds, by learned potentials and a fit to DFT's volumes"}, "values": {"sites": {"Fr": {"Vzz_1e21_V_per_m2": 10.1, "asymmetry": 0.96}, "Cu": {"Vzz_1e21_V_per_m2": -0.41, "asymmetry": 0.86, "Vzz_axis": "along a", "isotope": "63Cu", "quadrupole_coupling_size_MHz": 2.2, "highest_NQR_line_MHz": 1.22}, "Th": {"Vzz_1e21_V_per_m2": -2.47, "asymmetry": 0.44, "isotope": "229Th", "quadrupole_coupling_size_MHz": 186, "highest_NQR_line_MHz": 53.8}, "Te1": {"Vzz_1e21_V_per_m2": 14.6, "asymmetry": 0.7}, "Te2": {"Vzz_1e21_V_per_m2": 15.8, "asymmetry": 0.08}}}, "ground_state": {"method": "r²SCAN+rVV10", "program": "dft", "energy_above_hull_meV_per_atom": 0, "magnetic_order": "none"}, "notes_on_the_results": {"notes": ["By Löwdin's projections, Cu's d orbitals hold 9.82 electrons, and dxy + dx²−y² − (dxz + dyz)/2 − dz² is −0.02, with z along the axis of Vzz. These counts move charge from anions to cations, so they compare only between sites with like neighbours, and to about 0.03 electron. A positive imbalance makes Vzz more positive, but uneven p orbitals, which aren't counted, often outweigh it.", "Where the asymmetry is near 1, Vzz's sign and axis say little."]}, "run_times": {"this_property": ["r²SCAN+rVV10 single point with electric field gradients (12 atoms, 120 k-points): 10 s on 16 vCPUs (AMD EPYC).", "r²SCAN+rVV10 single point (12 atoms, 120 k-points): 23 s on 16 vCPUs (Intel Xeon).", "Together these used 8.8 vCPU-minutes."]}}